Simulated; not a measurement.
{"formula": "Sb2Br9", "space_group": "P-3m1", "property": "electric field gradients and quadrupole couplings", "method": {"name": "r²SCAN+rVV10", "program": "dft", "known_error": "In our tests on 74 crystals, 83 quadrupole couplings of various elements lay typically 10% from the measured ones, and within 25% four times in five, though small ones can be far off."}, "notes": ["The gradients are for atoms at rest. Vzz is the tensor's principal value of largest size. A coupling is the size of eQVzz/h, for the isotope's tabulated quadrupole moment Q (Stone, IAEA, INDC(NDS)-0833, 2021). A site's number counts its element's sites in the structure's order.", "Spin–orbit coupling is left out, which can move the gradients at and beside Sb. In our tests it moved some heavy elements' by next to nothing, and Bi's in Bi₂Se₃ by over half."], "caution": "Some of these results are doubtful; see the notes after them.", "structure": {"cell": {"a": 7.437, "c": 9.212}, "sites": [["Sb", "2d", "1/3", "2/3", 0.1928], ["Br", "3e", 0.5, 0, 0], ["Br", "6i", 0.1658, 0.8342, 0.3292]], "relaxed_in": "r²SCAN+rVV10", "starting_structure": "a calculated one from the Materials Project"}, "values": {"sites": {"Sb": {"Vzz_1e21_V_per_m2": -0.14, "asymmetry": 0.0, "isotope": "121Sb", "quadrupole_coupling_size_MHz": 1.89, "highest_NQR_line_MHz": 0.567}, "Br1": {"Vzz_1e21_V_per_m2": 65.9, "asymmetry": 0.01, "Vzz_axis": "towards a neighbouring Sb", "isotope": "79Br", "quadrupole_coupling_size_MHz": 492, "highest_NQR_line_MHz": 246}, "Br2": {"Vzz_1e21_V_per_m2": 63.3, "asymmetry": 0.01, "Vzz_axis": "towards a neighbouring Sb", "isotope": "79Br", "quadrupole_coupling_size_MHz": 473, "highest_NQR_line_MHz": 236}}}, "ground_state": {"method": "r²SCAN+rVV10", "program": "dft", "energy_above_hull_meV_per_atom": 125, "magnetic_order": "none"}, "notes_on_the_results": {"notes": ["By Löwdin's projections, Br1's p orbital along the axis of Vzz holds 1.40 electrons, and the two across it 1.95 each on average; Br2's p orbital along the axis of Vzz holds 1.38 electrons, and the two across it 1.93 each on average. These counts move charge from anions to cations, so they compare only between sites with like neighbours, and to about 0.03 electron. In our tests such counts followed large changes of a gradient, but not always those of about 10%.", "At Sb, a coarser mesh of k-points may change the gradient by up to a quarter, or by 0.04 × 10²¹ V/m² where it is small.", "The remaining notes are on the crystal's structure and ground state.", "By the formula's charges, its Sb has a partly filled s shell, so in the real crystal those ions may split into two valences and open a gap. In our tests BaBiO₃, SrBiO₃ and BiO₂ were metals with one Bi site, but had gaps in lower forms with two."]}, "run_times": {"this_property": ["r²SCAN+rVV10 single point with electric field gradients, 2 runs (11 atoms): 12 s (288 k-points) and 13 s (525 k-points) on 16 vCPUs (AMD EPYC).", "r²SCAN+rVV10 single point (11 atoms, 288 k-points): 15 s on 16 vCPUs (AMD EPYC).", "Together these used 11 vCPU-minutes."]}}